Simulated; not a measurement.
{"formula": "CaScAlSiO6", "space_group": "C2", "property": "piezoelectric response", "method": {"name": "r²SCAN, from the Berry phases and stresses of strained cells, the Born charges and the vibrations at Γ, at 0 K", "program": "dft", "known_error": "In our tests of r²SCAN on three crystals like wurtzite, d₃₃ was 2 to 20% from the measured one, and a soft crystal's coefficients, or those whose electrons' and atoms' parts largely cancel, can be much further off."}, "notes": ["The coefficients are the independent ones of one domain, in Voigt's notation, with x along a and y in the plane of a and b. e is for a held strain, and d for a free crystal. Both change sign in the inverted crystal.", "The remaining notes are on the crystal's structure and ground state.", "The gap in r²SCAN is typically 20 to 30% too narrow, by our tests."], "caution": "Some of these results are doubtful; see the notes after them.", "values": {"largest_longitudinal_e_C_per_m2": 0.22, "largest_longitudinal_d_pC_per_N": 1.6, "largest_shear_d_pC_per_N": 3.0, "size_of_hydrostatic_d_pC_per_N": 0.5, "largest_longitudinal_g_mV_m_per_N": 17.7, "largest_thickness_coupling_k2_percent": 0.3, "largest_shear_thickness_coupling_k2_percent": 0.7, "largest_clamped_film_e31f_C_per_m2": 0.21, "largest_harvesting_figure_GPa": 0.47, "e_C_per_m2": {"e14": -0.18, "e16": 0.11, "e21": 0.0, "e22": -0.01, "e23": 0.12, "e25": -0.07, "e34": 0.07, "e36": -0.08}, "d_pC_per_N": {"d14": -2.4, "d16": 1.5, "d21": 0.0, "d22": -0.2, "d23": 0.7, "d25": -1.9, "d34": 1.0, "d36": -1.1}, "elastic_constants_GPa": {"C11": 203, "C12": 87.6, "C13": 68.3, "C22": 188, "C23": 68.3, "C33": 276, "C44": 75.9, "C55": 47.7, "C66": 80.9, "C15": 19.9, "C25": 16.5, "C35": 31.6, "C46": 4.2}}, "structure": {"cell": {"a": 9.913, "b": 8.987, "c": 5.466, "beta": 106.07}, "sites": [["Ca", "2a", 0, 0, 0], ["Ca", "2b", 0, 0.3779, 0.5], ["Sc", "2a", 0, 0.5903, 0], ["Sc", "2b", 0, 0.7828, 0.5], ["Al", "4c", 0.2109, 0.094, 0.5172], ["Si", "4c", 0.2071, 0.2777, 0.0146], ["O", "4c", 0.1062, 0.5935, 0.3822], ["O", "4c", 0.121, 0.7755, 0.8963], ["O", "4c", 0.1291, 0.9283, 0.4081], ["O", "4c", 0.1386, 0.4386, 0.9254], ["O", "4c", 0.146, 0.1709, 0.7626], ["O", "4c", 0.1475, 0.2117, 0.2439]], "relaxed_in": "r²SCAN", "starting_structure": "a calculated one from the Alexandria database"}, "ground_state": {"method": "r²SCAN", "program": "dft", "energy_above_hull_meV_per_atom": 12, "magnetic_order": "none"}, "notes_on_the_results": {"notes": ["The longitudinal e is largest in size along (x, y, z) = (−0.57, −0.57, 0.59), at −0.22 C/m². Of that, +0.01 comes from the electrons with the atoms held, and −0.23 from the atoms' shifts.", "A plate's most nearly longitudinal thickness vibration has a coupling k² of up to 0.3%, with the plate's normal along (x, y, z) = (−0.60, 0.51, 0.61). Along it, the static permittivity with the cell held is 10.3, and the stiffness against stretching is 175 GPa. A shear thickness vibration's k² is up to 0.7%, with the normal along (x, y, z) = (−0.75, 0.00, 0.66). Its motion is along (x, y, z) = (0.00, 1.00, 0.00), with an e of 0.22 C/m² in size and a stiffness at zero field of 74.5 GPa. The static permittivity along that normal is 10.6.", "In a film that its substrate holds in the plane, the transverse coefficient e₃₁,f, which is the charge on its faces for a stretch in the plane, is up to 0.21 C/m² in size, with the film's normal along (x, y, z) = (−0.68, 0.51, 0.53). With that normal, e₃₁,f is −0.21 C/m² for a stretch along (x, y, z) = (0.24, 0.83, −0.50), against −0.12 for one across that. Of the −0.21, −0.02 comes from the electrons with the atoms held, and −0.19 from the atoms' shifts, to which the vibration at 256 cm⁻¹ (66% O, 12% Sc and 10% Al, by kinetic energy) gives −0.12. The harvesting figure e₃₁,f²/ε is up to 0.47 GPa, with the normal along (x, y, z) = (−0.68, 0.52, 0.53), where the film's relative permittivity is 10.4.", "In size, the largest longitudinal d is 1.6 pC/N, along (x, y, z) = (−0.57, −0.57, 0.59). The largest voltage coefficient g of a plate with electrodes on its faces, which is d over the free crystal's permittivity, both along its normal, is 17.7 mV m/N, along (x, y, z) = (−0.57, −0.57, 0.58). The largest shear coefficient of any cut is 3.0 pC/N in size, with the field along (x, y, z) = (−0.76, 0.00, 0.65), and the shear in a plane that contains the field. The hydrostatic coefficient, which is the polarisation that an equal pressure on all sides gives, is 0.5 pC/N in size. For a field along the polar axis, in whichever sense gives the larger result, the least of the three principal strain coefficients is −0.6 pC/N. That is no further from zero than its error of 0.8 pC/N, so its sign isn't settled."]}, "run_times": {"this_property": ["r²SCAN DFPT Γ-point phonons, permittivity and Born charges with their ground state (20 atoms, 45 k-points, further k-points of its own for the field's response): 43 s on 16 vCPUs (AMD EPYC).", "r²SCAN single point with Berry-phase polarisation, 5 runs (20 atoms, 80 k-points): 21 to 23 s each on 4 vCPUs (AMD EPYC), summing to 1.8 min.", "r²SCAN single point with Berry-phase polarisation, 4 runs (20 atoms, 80 k-points): 11 to 13 s each on 16 vCPUs (AMD EPYC), summing to 48 s.", "Together these used 32 vCPU-minutes."]}}